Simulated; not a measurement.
{"formula": "SrMg3(CO3)4", "space_group": "R32", "property": "refractive index and optical absorption", "method": {"name": "r²SCAN by independent particles, moved to HSE06's gap, without excitons, local fields, phonons or spin–orbit coupling", "program": "dft", "known_error": "In our tests on 54 crystals with direct gaps over 1.2 eV, it missed the refractive index measured below the gap by 3% on average, while Abbe numbers were about a quarter too high, and absorption near the edge was often only half the measured."}, "notes": ["Local fields, which are strong in a molecule or a molecular ion, would lower the index most along its bonds, and can halve the birefringence, though they hardly changed a carbonate's.", "The onsets share the error of HSE06's gap. In our tests on 19 crystals other than halides to which it gave over 6 eV, HSE06 missed the measured gap, mostly an edge of absorption, by 0.65 eV on average, and was usually too narrow.", "Coordinates of k are in the reciprocal axes of the conventional cell.", "The remaining notes are on the crystal's structure and ground state.", "The gap in r²SCAN is typically 20 to 30% too narrow, by our tests."], "caution": "Some of these results are doubtful; see the notes after them.", "values": {"refractive_index_at_long_wavelengths": 1.63, "electronic_permittivity": 2.64, "refractive_index_at_589_nm": 1.64, "refractive_index_at_589_nm_by_polarisation": {"across c": 1.69, "along c": 1.52}, "birefringence_at_long_wavelengths": 0.165, "birefringence_at_589_nm": 0.173, "abbe_number": 72, "onset_of_direct_absorption_at_1_per_μm_eV": 7.22, "onset_above_band_gap_eV": 0.27, "onset_of_direct_absorption_at_10_per_μm_eV": 8.25, "direct_absorption_at_589_nm_per_μm": 0, "efficiency_of_an_ideal_solar_cell_0.5_μm_thick_by_direct_absorption_percent": 0.0}, "structure": {"cell": {"a": 9.576, "c": 7.902}, "sites": [["Sr", "3a", 0, 0, 0], ["Mg", "9d", 0.5466, 0, 0], ["C", "3b", 0, 0, 0.5], ["C", "9e", 0.4517, 0, 0.5], ["O", "9e", 0.5874, 0, 0.5], ["O", "9e", 0.8654, 0, 0.5], ["O", "18f", 0.0124, 0.2131, 0.1899]], "relaxed_in": "r²SCAN", "starting_structure": "a calculated one from the Alexandria database"}, "ground_state": {"method": "r²SCAN", "program": "dft", "energy_above_hull_meV_per_atom": 13, "magnetic_order": "none"}, "notes_on_the_results": {"notes": ["Every transition is moved up by 1.34 eV, which makes the least direct gap 6.98 eV, as in HSE06. The band gap in HSE06 is 6.95 eV, and without phonons nothing is absorbed between the two.", "The transition across r²SCAN's least direct gap, at a point near k = (0, 0, 0.73), is forbidden or nearly so: its Kane energy 2|p|²/m is under 0.01 eV. The first transition at that point whose mean Kane energy is 1 eV or more lies 1.31 eV higher.", "Some polarisation reaches 1 per μm at 7.20 eV, but from 7.34 to 7.61 eV none does, and only at 7.67 eV do they all. By axis, it is first reached at 7.20 eV across c and 7.67 eV along c. In between, the strongest absorption falls back to 0.63 per μm, at 7.42 eV.", "Up to 14 eV, the mean ε₂, smoothed, has a peak of 3.7 at 9.0 eV.", "A weaker band lies below the main absorption, and the onset at 1 per μm may be either's."]}, "run_times": {"this_property": ["HSE06 single point with band energies (20 atoms, 3×3×3 k-mesh, bands at 5 k-points): 27 s on 16 vCPUs (AMD EPYC).", "r²SCAN single point with independent-particle optics, 2 runs (20 atoms, 100 k-points): 25 s (1 k-point for the optics, 42 empty bands) and 2.9 min (59 empty bands) on 4 vCPUs (AMD EPYC).", "Together these used 20 vCPU-minutes."]}}